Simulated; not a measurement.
{"formula": "Y2C", "space_group": "R-3m", "property": "relaxed structure and ground state", "method": {"name": "RPBE", "program": "dft", "in_general": "The crystal is relaxed with density functional theory in a plane-wave PAW code, using RPBE, a GGA functional, with spin. DFT starts from a learned potential's guess (PET-MAD or PET-OMat) where that lies near the starting structure, and from the starting structure too where the guess goes far. A few collinear magnetic orders are tried wherever a moment survives, and the relaxation keeps the starting symmetry unless such an order lowers it. All this is at 0 K, for perfectly ordered crystals, without zero-point energy, spin–orbit coupling, a Hubbard U or long-range dispersion forces."}, "caution": "Some of these results are doubtful; see the notes after them.", "values": {"volume_Å3_per_atom": 23.67, "density_g_per_cm3": 4.44, "formation_energy_eV_per_atom": -0.303, "band_gap_eV": 0.0, "magnetic_order": "ferromagnetic", "net_spin_moment_μB_per_formula_unit": 0.41, "largest_atomic_spin_moment_μB": 0.04}, "structure": {"cell": {"a": 3.64, "c": 18.56}, "sites": [["Y", "6c", 0, 0, 0.2607], ["C", "3a", 0, 0, 0]], "relaxed_in": "RPBE", "starting_structure": "a measured one from the Crystallography Open Database", "before_relaxation": {"space_group": "R-3m", "cell": {"a": 3.625, "c": 17.964}, "sites": [["Y", "6c", 0, 0, 0.2579], ["C", "3a", 0, 0, 0]]}}, "measured": ["Measured at an unlisted temperature: a = 3.625 Å and c = 17.964 Å (Maehlen et al., Journal of Alloys and Compounds 351, 151, 2003; COD 1531888). The relaxed volume is 4.2% larger. In the measured cell, the relaxed fractional coordinates put every atom within 0.05 Å of its measured place."], "notes_on_the_results": {"notes": ["Relaxed Y₂C: space group R-3m, 3 atoms in the primitive cell, 23.67 Å³ per atom, 4.44 g/cm³", "Neighbours: Y has 3 C at 2.50 Å and 9 Y (3 at 3.42 and 6 at 3.64 Å). C has 6 Y at 2.50 Å [CY₆ octahedron, angles 86 to 94°].", "The strongest bonds, judged by their lengths, form layers, and the shortest contact between those is Y–Y at 4.07 Å.", "Formation energy: −0.303 eV per atom, from hcp Y (space group P6_3/mmc) and graphite (space group P6_3/mmc).", "Magnetism: ferromagnetic, with a net moment of 0.41 μB per formula unit (μ₀M = 0.067 T). The moments within atomic spheres, whose radii are about 0.4 of each atom's shortest bond and so grow with it, are Y 0.04 μB. DFT often gives a metal weak moments that the real one lacks, so these may not be real.", "This is the lowest state found from seven collinear starts. On the structure relaxed from parallel spins, rougher runs with fewer k-points give the states these energies in meV per Y: parallel, 0; no moments, +9.2. With each relaxed and with the full k-points, the best other state lies 9.1 meV per Y higher. Most of the moment lies outside the spheres of the atoms that count as magnetic, so these energies aren't couplings between those atoms' spins, and aren't counted as such.", "Band gap (RPBE): none, so it is a metal. The density of states at the Fermi level, averaged over about 0.1 eV, is 0.52 per eV per atom. Its spin polarisation is 10%, in favour of the minority spin."]}, "run_times": {"this_calculation": ["RPBE single point, 10 runs: from 3 s (3 atoms, 196 k-points, spin-polarised) to 9 s (6 atoms, 256 k-points, spin-polarised, light settings) on 4 vCPUs, summing to 52 s.", "RPBE relaxation, 3 runs (3 atoms): from 4 s (500 k-points, 4 steps) to 15 s (2,916 k-points, 4 steps) on 4 vCPUs, summing to 25 s.", "RPBE relaxation (3 atoms, 2,916 k-points, spin-polarised, 5 steps): 14 s on 16 vCPUs (Intel Xeon).", "RPBE single point with band energies (3 atoms, 2,916 k-points, bands at 300 k-points, spin-polarised): 11 s on 4 vCPUs (AMD EPYC).", "Together these used 9.6 vCPU-minutes."]}}